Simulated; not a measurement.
{"formula": "Sc4GaGeN", "space_group": "Cmcm", "property": "orbital make-up of the electronic states", "method": {"name": "r²SCAN, with Löwdin's projections of the states", "program": "our DFT code", "known_error": "In our tests on 61 crystals, our DFT code and VASP agreed within 0.05 eV on a centre and 1 point on a share nine times in ten, but another choice of orbitals often changes a share by 10 to 60% of itself, and typically moves a centre by 0.1 eV, or by 0.3 for an early metal's d and 0.7 for a metal's p."}, "notes": ["Our DFT code projects the states on free atoms' orbitals, made orthogonal by Löwdin's method, and our own script averages over energy, so counts and shares are approximate.", "A shell's centre is the mean energy of the middle 80% of its filled states, over all its element's atoms, and its marks are the means around their 10% and 90% points. Its count includes its share of the bonds, so a formally empty shell has one too.", "What a shell has below the lowest energy that is counted, as in the 2s bands of N, O and F, is left out, so its count can be short.", "Energies are from the Fermi level, and states are counted down to −12 eV, or −17 for Ga 4s and Ge 4s. A shell may have gaps between its marks, so its centre is a mean and needn't be a level. Weight in a distant band can pull a mark far out, and the centre too.", "Densities of states are of both spins, and are converged to about 5%, except beside narrow peaks and in dips. Those at the Fermi level are averaged over about 0.1 eV, so beside a steep edge they take in its tail.", "The rest of the states lies in shells that aren't named, such as most elements' outer s, or in no orbital, as between the atoms. Most metals' empty p shells aren't projected on, so their neighbours' counts and shares take in part of that weight.", "The d shell of Sc is wide enough to take in part of the neighbours' states, so its weight in the filled states and at the Fermi level can be too high."], "caution": "The crystal's structure or ground state is in some doubt; see the notes after the results.", "values": {"filled_shells": {"Sc 3d": {"electrons_per_atom": 1.7, "centre_eV": -2.43, "lower_mark_eV": -5.8, "upper_mark_eV": -0.8}, "Ga 4s": {"electrons_per_atom": 1.3, "centre_eV": -6.45, "lower_mark_eV": -6.9, "upper_mark_eV": -4.2}, "Ga 4p": {"electrons_per_atom": 2.8, "centre_eV": -1.64, "lower_mark_eV": -3.6, "upper_mark_eV": -0.7}, "Ge 4s": {"electrons_per_atom": 1.5, "centre_eV": -8.75, "lower_mark_eV": -9.1, "upper_mark_eV": -6.8}, "Ge 4p": {"electrons_per_atom": 3.5, "centre_eV": -2.37, "lower_mark_eV": -3.8, "upper_mark_eV": -1.3}, "N 2p": {"electrons_per_atom": 4.2, "centre_eV": -4.59, "lower_mark_eV": -5.5, "upper_mark_eV": -3.2}}, "states_at_the_fermi_level_per_eV_per_atom": 0.11, "mean_states_per_eV_per_atom_in_ranges_from_the_fermi_level": {"−1.5 to 0 eV": 0.49, "−0.3 to 0 eV": 0.069, "0 to 0.3 eV": 0.55, "0 to 1.5 eV": 0.75}, "shares_at_the_fermi_level_percent": {"Sc 3d": 86, "Ga 4p": 7, "Ge 4p": 3, "N 2p": 1, "the rest": 4}, "states_at_the_fermi_level_per_eV_per_atom_of_its_element": {"Sc 3d": 0.16, "Ga 4s": 0.001, "Ga 4p": 0.052, "Ge 4s": 0.001, "Ge 4p": 0.02, "N 2p": 0.005}}, "structure": {"cell": {"a": 6.007, "b": 14.33, "c": 6.007}, "sites": [["Sc", "4c", 0, 0.0863, 0.25], ["Sc", "4c", 0, 0.4138, 0.25], ["Sc", "8d", 0.25, 0.25, 0], ["Ga", "4c", 0, 0.6109, 0.25], ["Ge", "4c", 0, 0.8895, 0.25], ["N", "4c", 0, 0.2494, 0.25]], "relaxed_in": "r²SCAN", "starting_structure": "a calculated one from the Alexandria database"}, "ground_state": {"method": "r²SCAN", "program": "our DFT code", "energy_above_hull_meV_per_atom": 59, "magnetic_order": "none"}, "notes_on_the_results": {"notes": ["Within 1.5 eV of the Fermi level the density of states, per eV and atom and averaged over about 0.1 eV, is highest (1.46) at the upper end of that range. Within 1.5 eV of the Fermi level it is lowest (0.065) at −0.15 eV.", "The remaining notes are on the crystal's structure and ground state.", "The ground state's bands, in r²SCAN, touch or overlap only slightly, and that functional can close a real gap."]}, "run_times": {"this_property": ["Our DFT code, r²SCAN single point with density of states (14 atoms, 294 k-points, 1,584-point k-mesh for the density of states): 87 s on 16 vCPUs (Intel Xeon)."]}}